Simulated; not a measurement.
{"formula": "Sr6CdHf(BO3)6", "space_group": "R-3", "property": "refractive index and optical absorption", "method": {"name": "r²SCAN by independent particles, moved to HSE06's gap, without excitons, local fields, phonons or spin–orbit coupling", "program": "dft", "known_error": "In our tests on 54 crystals with direct gaps over 1.2 eV, it missed the refractive index measured below the gap by 3% on average, while Abbe numbers were about a quarter too high, and absorption near the edge was often only half the measured."}, "notes": ["The onsets share the error of HSE06's gap. In our tests on 19 crystals other than halides to which it gave over 6 eV, HSE06 missed the measured gap, mostly an edge of absorption, by 0.65 eV on average, and was usually too narrow.", "The remaining notes are on the crystal's structure and ground state.", "The gap in r²SCAN is typically 20 to 30% too narrow, by our tests."], "values": {"refractive_index_at_long_wavelengths": 1.74, "electronic_permittivity": 3.02, "refractive_index_at_589_nm": 1.76, "refractive_index_at_589_nm_by_polarisation": {"across c": 1.75, "along c": 1.77}, "birefringence_at_long_wavelengths": 0.015, "birefringence_at_589_nm": 0.016, "abbe_number": 59, "onset_of_direct_absorption_at_1_per_μm_eV": 6.59, "onset_above_band_gap_eV": 0.58, "onset_of_direct_absorption_at_10_per_μm_eV": 6.78, "direct_absorption_at_589_nm_per_μm": 0, "efficiency_of_an_ideal_solar_cell_0.5_μm_thick_by_direct_absorption_percent": 0.0}, "structure": {"cell": {"a": 12.229, "c": 9.318}, "sites": [["Sr", "18f", 0.0343, 0.467, 0.3125], ["Cd", "3a", 0, 0, 0], ["Hf", "3b", 0, 0, 0.5], ["B", "18f", 0.0599, 0.1947, 0.2364], ["O", "18f", 0.0092, 0.265, 0.1883], ["O", "18f", 0.031, 0.8666, 0.1533], ["O", "18f", 0.0443, 0.1591, 0.3817]], "relaxed_in": "r²SCAN", "starting_structure": "a calculated one from the Materials Cloud three-dimensional crystals database, as copied in the data set Massive Atomic Diversity"}, "ground_state": {"method": "r²SCAN", "program": "dft", "energy_above_hull_meV_per_atom": 0, "magnetic_order": "none"}, "notes_on_the_results": {"notes": ["Every transition is moved up by 1.13 eV, which makes the least direct gap 6.10 eV, as in HSE06. The band gap in HSE06 is 6.01 eV, and without phonons nothing is absorbed between the two.", "The transition across r²SCAN's least direct gap, at Γ, is forbidden or nearly so: its Kane energy 2|p|²/m is under 0.01 eV. The first transition at that point whose mean Kane energy is 1 eV or more lies 0.59 eV higher.", "Direct absorption that is under 1 per μm, but can still matter in a thick piece, begins at the least direct gap of 6.10 eV.", "Up to 13 eV, the mean ε₂, smoothed, has peaks of 0.97 at 6.9 eV, 2.5 at 8.1 eV and 3.7 at 11.0 eV."]}, "run_times": {"this_property": ["HSE06 single point with band energies (32 atoms, 3×3×3 k-mesh, bands at 3 k-points): 50 s on 16 vCPUs (AMD EPYC).", "r²SCAN single point with independent-particle optics (32 atoms, 54 k-points, 125 empty bands): 20 min on 4 vCPUs (AMD EPYC).", "r²SCAN single point with independent-particle optics (32 atoms, 54 k-points, 1 k-point for the optics, 93 empty bands): 16 s on 16 vCPUs (AMD EPYC).", "Together these used 97 vCPU-minutes."]}}